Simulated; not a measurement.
{"formula": "P4O10", "space_group": "R3c", "property": "effective masses", "method": {"name": "r²SCAN+rVV10 without spin–orbit coupling or phonons, as the bare bands' conductivity masses, averaged over each edge's carriers at 300 K", "program": "The DFT code and BoltzTraP2 26.3.1"}, "notes": ["A carrier's mass is the harmonic mean over directions.", "The distance to the next band is the least at one k-point, among the states within 0.1 eV of the edge.", "Coordinates of k are in the reciprocal axes of the conventional cell.", "The remaining notes are on the crystal's structure and ground state.", "A real form can lie above another if it is made at high pressure or temperature. DFT can also misrank two forms, as r²SCAN puts rutile above anatase, and hcp Co above bcc.", "In a crystal of molecules, the gap in r²SCAN+rVV10 was typically 35 to 45% narrower than by G₀W₀ in our tests."], "caution": "Some of these results are doubtful; see the notes after them.", "structure": {"cell": {"a": 9.924, "c": 13.397}, "sites": [["P", "6a", 0, 0, 0], ["P", "18b", 0.0054, 0.1658, 0.1714], ["O", "6a", 0, 0, 0.3927], ["O", "18b", 0.0071, 0.1485, 0.0525], ["O", "18b", 0.0098, 0.3047, 0.2073], ["O", "18b", 0.1475, 0.005, 0.7043]], "relaxed_in": "r²SCAN+rVV10", "starting_structure": "a measured one from the Crystallography Open Database"}, "values": {"electron_mass_mₑ": 0.68, "electron_masses_by_direction_mₑ": {"in the ab plane": 0.69, "along c": 0.66}, "electron_density_of_states_mass_mₑ": 0.67, "effective_density_of_conduction_states_at_300_K_per_cm3": 1.4e+19, "conduction_bottom_at": "Γ", "distance_to_the_next_conduction_band_eV": 1.34, "hole_mass_mₑ": 39, "hole_masses_by_direction_mₑ": {"in the ab plane": 36, "along c": 46}, "hole_density_of_states_mass_mₑ": 36, "effective_density_of_valence_states_at_300_K_per_cm3": 5.4e+21, "valence_top_at": "near k = (0, 0.54, 0.24)", "distance_to_the_next_valence_band_eV": 0.0}, "ground_state": {"method": "r²SCAN+rVV10", "program": "dft", "energy_above_hull_meV_per_atom": 61, "magnetic_order": "none"}, "notes_on_the_results": {"notes": ["The valence band comes within 0.02 eV of its top at a point near k = (0.33, 0.33, 0) too.", "A check of the slopes at some points suggests that the interpolation makes the holes about 8% too heavy.", "The remaining notes are on the crystal's structure and ground state.", "Its volume ends 7% smaller than in the measured structure from which it began. The calculation leaves out thermal and zero-point expansion.", "The crystal lies 61 meV per atom above another structure of this formula, a measured one (COD 2003536) in space group Pnma, whose strongest bonds, judged by their lengths, form layers."], "on_the_method": {"known_error": "We have no test on crystals of molecules or on bands as narrow as its holes', whose masses depend strongly on the functional, and whose real carriers often hop as small polarons."}}, "run_times": {"this_property": ["r²SCAN+rVV10 single point with band energies, 5 runs (28 atoms, 32 k-points): from 9 s (bands at 26 k-points) to 46 s (bands at 320 k-points) on 16 vCPUs, summing to 2.4 min.", "r²SCAN+rVV10 single point with band energies (28 atoms, 32 k-points, bands at 1 k-point): 8 s on 4 vCPUs (AMD EPYC).", "BoltzTraP2, band interpolation and Boltzmann transport (28 atoms, 13 bands, 130 irreducible k-points): 6 s on 4 vCPUs (AMD EPYC).", "Together these used 39 vCPU-minutes."]}}